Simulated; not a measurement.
{"formula": "VSe2F5", "space_group": "P-1", "property": "a calculation that gave no result", "of": {"calculation": "magnetocrystalline anisotropy", "settings": {"functional": "r2SCAN", "self-consistent": false}}, "method": {"name": "magnetocrystalline anisotropy, for the crystal as relaxed in r²SCAN+U+rVV10 (U = 1 eV on V)", "program": "dft"}, "notes": ["The remaining notes are on the crystal's structure and ground state.", "The crystal's structure is within 0.1 Å of space group C2/m.", "In our tests on five chlorides and bromides, the gap in r²SCAN with a U was up to 1.5 eV too narrow. We have tested no fluoride, whose gap may be several eV too narrow.", "r²SCAN+U+rVV10 can choose the wrong magnetic order, or give one to a crystal that really has none.", "A U can give moments to a compound with one d electron that really has none, as it does the metal SrVO₃, and VO₂, whose ions really pair."], "caution": "The crystal's structure or ground state is in some doubt; see the notes after the results.", "structure": {"cell": {"a": 3.729, "b": 5.662, "c": 6.331, "alpha": 91.44, "beta": 90.23, "gamma": 109.06}, "sites": [["V", "1a", 0, 0, 0], ["Se", "2i", 0.318, 0.6338, 0.5438], ["F", "1d", 0.5, 0, 0], ["F", "2i", 0.1595, 0.3214, 0.954], ["F", "2i", 0.0345, 0.0676, 0.293]], "relaxed_in": "r²SCAN+U+rVV10 (U = 1 eV on V)", "starting_structure": "a calculated one from the Alexandria database"}, "ground_state": {"method": "r²SCAN+U+rVV10", "program": "dft", "energy_above_hull_meV_per_atom": 81, "magnetic_order": "antiferromagnetic"}, "notes_on_the_results": {"notes": ["The anisotropy is not settled, since second variation couldn't be solved, and self-consistent runs alone aren't made for an order of so low a symmetry. The finest k-mesh has 175 points, with a smearing of 0.1 eV.", "The remaining notes are on the crystal's structure and ground state.", "The crystal's relaxation moved far from the starting structure."]}, "run_times": {"this_calculation": ["r²SCAN single point with force-theorem magnetic anisotropy, stopped by an error (16 atoms, 80 k-points, spin-polarised): 42 s on 16 vCPUs (AMD EPYC).", "r²SCAN single point, 2 runs (16 atoms, spin-polarised): 19 s (80 k-points) and 49 s (175 k-points) on 16 vCPUs (AMD EPYC).", "pymatgen, Ewald sums of magnetic dipoles: 1 s on 4 vCPUs (Intel Xeon).", "Together these used 29 vCPU-minutes."]}}